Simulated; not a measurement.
{"formula": "Ba2GdCmO6", "space_group": "Fm-3m", "property": "electric field gradients and quadrupole couplings", "method": {"name": "r²SCAN", "program": "dft", "known_error": "In our tests on 74 crystals, none a known magnet or with a U, 83 quadrupole couplings lay typically 10% from the measured ones, but small ones can be far off, and in four salts with nearly degenerate d orbitals Fe's Mössbauer splittings were mostly 1.6 to 3 times too large."}, "notes": ["The gradients are for atoms at rest. Vzz is the tensor's principal value of largest size. A coupling is the size of eQVzz/h, for the isotope's tabulated quadrupole moment Q (Stone, IAEA, INDC(NDS)-0833, 2021).", "Spin–orbit coupling is left out, which can move the gradients at and beside Gd and Cm. In our tests it moved some heavy elements' by next to nothing, and Bi's in Bi₂Se₃ by over half.", "The gradient at Gd is less sure than the known error says: in our tests on three metals, Gd's was 0.4 to 1.6 times the measured one.", "The remaining notes are on the crystal's structure and ground state.", "Nearly all the compounds of Cm from which the hull is built are copies of like elements' compounds, so a missing competing phase is likelier than usual.", "A partly filled 5f shell has several states in r²SCAN, and a calculation can end in one that is up to 0.1 eV per atom above the lowest, with another gap and another ranking of the magnetic orders.", "The ground state's moments on curium are the spins alone, without the orbital moments that spin–orbit coupling brings. The real moments on curium, and their order, may be quite different, or they may vanish.", "r²SCAN can choose the wrong magnetic order in a metal."], "caution": "Some of these results are doubtful; see the notes after them.", "values": {"sites": {"Ba": {"Vzz_1e21_V_per_m2": -1.19, "asymmetry": 0.0, "isotope": "137Ba", "quadrupole_coupling_size_MHz": 6.8, "highest_NQR_line_MHz": 3.4}, "Gd": {"Vzz_1e21_V_per_m2": 5.9, "asymmetry": 0.0, "isotope": "155Gd", "quadrupole_coupling_size_MHz": 181, "highest_NQR_line_MHz": 90.6}, "Cm": {"Vzz_1e21_V_per_m2": null}, "O": {"Vzz_1e21_V_per_m2": 4.74, "asymmetry": 0.0, "Vzz_axis": "along ⟨100⟩ (along its bonds to Cm and Gd)", "isotope": "17O", "quadrupole_coupling_size_MHz": 2.93, "highest_NQR_line_MHz": 0.88}}}, "structure": {"cell": {"a": 8.754}, "sites": [["Ba", "8c", 0.25, 0.25, 0.25], ["Gd", "4a", 0, 0, 0], ["Cm", "4b", 0.5, 0.5, 0.5], ["O", "24e", 0.2552, 0, 0]], "relaxed_in": "r²SCAN", "starting_structure": "a guess, made by putting other elements into another crystal's structure, with its cell estimated from like compounds, by learned potentials and a fit to DFT's volumes"}, "ground_state": {"method": "r²SCAN", "program": "dft", "energy_above_hull_meV_per_atom": 34, "magnetic_order": "antiferromagnetic", "kind_of_order_is_decided_in_this_method": false}, "notes_on_the_results": {"notes": ["In 10²¹ V/m², Vzz comes out as +21.2 (asymmetry 0.00) at Cm. That isn't given as a value, since the f shell may be partly filled, and this calculation can't be relied on for which of its orbitals are filled.", "Among the atoms of O, Vzz lies along 3 different directions.", "By Löwdin's projections, O's p orbital along the axis of Vzz holds 1.48 electrons, and the two across it 1.68 each on average. These counts move charge from anions to cations, so they compare only between sites with like neighbours, and to about 0.03 electron. In our tests such counts followed large changes of a gradient, but not always those of about 10%.", "At Ba and Gd, a coarser mesh of k-points may change the gradient by up to a quarter, or by 0.04 × 10²¹ V/m² where it is small.", "The gradients are those of the magnetic state, whose order, uneven filling of the orbitals or slight distortion can give a site a gradient or an asymmetry that the structure's symmetry forbids. Where it makes a site's atoms differ, the largest is given. Vzz runs from +1.65 to +4.74 at O. An NQR line leaves out the hyperfine field of that order, which would split it.", "The remaining notes are on the crystal's structure and ground state.", "The magnetic order is undecided, since the lowest states are too close to rank with confidence.", "In its magnetic order, a distortion strains the crystal by up to 1.2% and shifts atoms by up to 0.04 Å, which is averaged out in the structure that is given.", "r²SCAN puts the filled 5f levels of curium too high and the empty ones too low, which can close a gap. Such salts are usually insulators, so the real crystal may well have a gap."]}, "run_times": {"this_property": ["r²SCAN single point with electric field gradients, 2 runs (40 atoms, spin-polarised): 62 s (100 k-points) and 1.8 min (144 k-points) on 16 vCPUs (Intel Xeon).", "r²SCAN single point (40 atoms, 128 k-points, spin-polarised): 83 s on 16 vCPUs (Intel Xeon).", "Together these used 67 vCPU-minutes."]}}